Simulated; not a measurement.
{"film": "amorphous ZnSnO₃", "guest": "Zn", "charge": "+2", "method": "Plane-wave PAW DFT in our DFT code, at Γ, in fixed periodic cells with one added atom of the guest. Many starts were proposed by a learned potential, and r²SCAN found every structure here, with a cutoff of 330 eV, coarse grids and a held total spin. Energies are single points at those structures, with a free spin and the program's search for lower electronic states, in r²SCAN, r²SCAN+rVV10 and PBEsol at 570 eV, and in HSE06 and DD-PBE0 at 510 eV. (The cutoffs are smooth, and the program's warnings quote their upper ends, 10% higher.) Another method may prefer another site, spin or path than r²SCAN's. DD-PBE0 is PBE0 with 1/ε∞ of exact exchange, here 0.24. A full shell with a wide gap was tested for a magnetic state only in r²SCAN. There is no spin–orbit coupling, and no thermal or zero-point term. A cell's highest filled and lowest empty Kohn–Sham levels are given where they lie at the guest, shifted for its images, which can put them outside the gap.", "cells": "The film is modelled by 6 periodic cells, with no surface, which were chosen from 8 for a low energy and a wide gap. First the learned potential PET-MAD-S 1.6 quenched them from the melt at a median rate of about 60 K/ps, with springs to keep hot anions from pairing. r²SCAN, in an earlier build of our DFT code, then aged each by keeping whichever of over 100 local disturbances lowered it, and r²SCAN+rVV10 relaxed it to zero stress. This record uses 2 of them.", "check_against_measurements": "This film and charge haven't been checked. In the method's main check, which it missed, singly charged ions' barriers in SiO₂ and As₂Se₃ were about a quarter too low. Six looser comparisons were from 56% too low to 31% too high, and four disputed or doubtful measurements were missed by factors of 2 to 9.", "known_errors": "Cells' barriers scatter by a median 21% of their mean. A missed chain leaves a barrier too high, and a missed site too low. Searched twice as hard from another seed, 11 barriers under 2.8 eV moved by a mean of 7% (37% at worst). Higher ones are usually too high: 11 moved by a mean of 12% (39% at worst), mostly downwards. The RPA, at r²SCAN's structures, differed from 113 full shells' barriers by a mean of 4%, and VASP's r²SCAN from 14 barriers by 1%. In cells four times as large, 9 barriers at charge +1 moved by a mean of 1.4%, and 3 other saddles weren't found again. Real films have rarer and deeper traps, and other defects, than a few small cells do.", "film_alone": {"atoms_in_a_cell": {"O": 63, "Sn": 21, "Zn": 21}, "density_g_per_cm3": 6.42, "r²SCAN_permittivity_at_Γ_as_a_median_of_three_cells": {"static": 15.03, "optical": 4.12}, "gap_at_Γ_eV": {"r²SCAN": 1.27, "r²SCAN+rVV10": 1.23, "PBEsol": 0.72, "HSE06": 2.41, "DD-PBE0": 3.04}}, "definitions": "A cell's barrier is the highest top on the lowest chain of hops found that takes the guest from its lowest site to a site at least 10 Å away, and counts from the lowest site. The search, in r²SCAN, pulled the guest from the low sites in many directions, ran elastic bands between some of them, converged the saddles that mattered, and relaxed to both sides of each. The other methods were run only at the first site and r²SCAN's one or two highest tops, so they can miss their own highest. It's that atom's own barrier, with no field and no other defect. The charge is the whole cell's, and the barrier has no correction for its images. The film's strain energy is that of its atoms as they stand, with the guest taken away, over the untouched film. Its lasting change compares the last site with the first, each emptied and relaxed. Two of the film's atoms count as bonded up to 0.33 Å over their covalent radii's sum, unless both are Si, Ge, B or P and they share two or more N, O or C neighbours. A bond is listed as broken or made only if their distance also changes by over 0.5 Å, and a metal's contacts with metals, Si or Ge aren't listed.", "this_charge's_mean_energy_over_the_stablest_at_mid-gap_eV": {"r²SCAN": 0.0, "HSE06": 0.0}, "mean_barrier_eV": {"r²SCAN": 1.58, "r²SCAN+rVV10": 1.61, "PBEsol": 1.53, "HSE06": 1.6, "DD-PBE0": 1.6}, "methods_spread_percent_of_r²SCAN's": 5, "methods_agree_on_the_cells'_order": true, "rates": {"about": "log₁₀ of the rate a second of such a move, from each method's mean barrier, with an assumed prefactor of 10¹³ a second, no field, and the film and the charge unchanged. An error of 0.2 eV is 1.5 powers of ten at 400 °C.", "100 °C": {"r²SCAN": -8.3, "r²SCAN+rVV10": -8.7, "PBEsol": -7.7, "HSE06": -8.6, "DD-PBE0": -8.6, "r²SCAN's_slowest_and_fastest_cells": [-9.4, -7.4]}, "400 °C": {"r²SCAN": 1.2, "r²SCAN+rVV10": 0.9, "PBEsol": 1.5, "HSE06": 1.0, "DD-PBE0": 1.0, "r²SCAN's_slowest_and_fastest_cells": [0.6, 1.7]}}, "by_cell": {"cell 1": {"search": "557 pulls and 23 bands met 140 sites and 51 converged saddles, in 17,896 force calls, of which the last 1,775 gained little or nothing.", "barrier_eV": {"r²SCAN": 1.66, "r²SCAN+rVV10": 1.68, "PBEsol": 1.54, "HSE06": 1.69, "DD-PBE0": 1.69, "r²SCAN in VASP 6.6.1": 1.68}, "r²SCAN": {"lowest_site": {"film's_bonds_changed": "none", "neighbours_Å": "O 1.96, O 1.97, O 2.10, O 2.12, O 2.30, O 2.46", "guest's_Bader_charge_e": 1.34, "cell's_moment_μB": 0, "film's_strain_energy_eV": 1.91, "atoms_within_3.6_Å_of_the_guest_xyz": "O -1.68 0.29 0.96; O 1.66 0.89 0.55; O 1.02 -1.01 -1.53; O -0.37 -1.98 0.65; O -0.63 1.81 -1.26; O -1.72 -0.76 -1.59; Sn -2.42 -1.64 0.10; Sn 2.75 0.00 -1.03; Sn -1.85 2.28 0.39; O 2.53 -1.52 0.51; Sn 1.12 -2.88 -0.32; O 0.49 -0.41 3.06; Sn 2.30 0.03 2.39; Sn -0.34 -1.46 -2.99; O -0.19 3.25 1.22; Zn 1.72 2.83 1.15; Zn -0.51 -2.21 2.73; Sn -2.41 0.98 -2.42"}, "highest_top": {"distance_from_the_lowest_site_Å": 6.2, "film's_bonds_changed_since_then": {"broken": {"Sn–O": 1, "Zn–O": 3}, "made": {"Zn–O": 5}}, "neighbours_Å": "O 1.90, O 1.97, O 2.12, O 2.16, O 2.25, Zn 2.46, Zn 2.57", "guest's_Bader_charge_e": 1.31, "cell's_moment_μB": 0, "film's_strain_energy_eV": 3.45, "atoms_within_3.6_Å_of_the_guest_xyz": "O 0.78 -1.72 -0.22; O -1.23 1.53 -0.12; O 1.06 0.55 1.76; O 1.37 1.51 -0.70; O -1.29 -0.55 -1.76; Zn -0.57 1.78 1.60; Zn 2.13 -0.12 -1.45; O -1.97 -1.51 0.69; Sn -1.09 -2.46 -0.83; Zn -0.08 2.67 -1.36; Sn -2.70 0.82 -1.34; Sn 2.43 2.04 0.96; O -1.28 -0.27 3.06; O 3.48 0.30 0.25; O 1.14 0.06 -3.33"}, "hops": [{"top_eV": 1.6, "neighbours_at_the_top_Å": "O 1.84, O 1.91, O 1.92, O 2.32, Zn 2.62", "next_site_eV": 0.54, "neighbours_there_Å": "O 1.87, O 1.92, O 2.02, O 2.05", "guest_moves_Å": 3.5, "film's_largest_move_Å": 2.4, "lesser_sites_passed": 2}, {"top_eV": 1.6, "neighbours_at_the_top_Å": "O 1.86, O 1.93, O 2.10, O 2.19, O 2.24", "next_site_eV": 1.19, "neighbours_there_Å": "O 1.90, O 2.02, O 2.03, O 2.06, O 2.15, Zn 2.53", "guest_moves_Å": 1.7, "film's_largest_move_Å": 1.9}, {"top_eV": 1.66, "neighbours_at_the_top_Å": "O 1.90, O 1.97, O 2.12, O 2.16, O 2.25, Zn 2.46, Zn 2.57", "next_site_eV": 0.98, "neighbours_there_Å": "O 1.97, O 2.05, O 2.05, O 2.08, O 2.12", "guest_moves_Å": 3.1, "film's_largest_move_Å": 2.4, "lesser_sites_passed": 1}, {"top_eV": 1.47, "neighbours_at_the_top_Å": "O 1.96, O 1.97, O 2.01, O 2.11, Zn 2.54", "next_site_eV": 0.76, "neighbours_there_Å": "O 1.92, O 1.95, O 1.95, O 2.01, Zn 2.67", "guest_moves_Å": 2.4, "film's_largest_move_Å": 1.8, "lesser_sites_passed": 1}, {"top_eV": 1.49, "top_is": "the highest point of a pull or a band, as no saddle converged", "neighbours_at_the_top_Å": "O 1.85, O 1.87, O 1.96, Zn 2.49", "next_site_eV": 0.75, "neighbours_there_Å": "O 1.92, O 1.95, O 1.96, O 1.98, Zn 2.68", "guest_moves_Å": 0.1, "film's_largest_move_Å": 0.4}, {"top_eV": 1.47, "neighbours_at_the_top_Å": "O 1.90, O 1.91, O 2.05, O 2.27, O 2.40", "next_site_eV": 0.69, "neighbours_there_Å": "O 1.96, O 1.98, O 1.98, O 2.05, O 2.45", "guest_moves_Å": 2.5, "film's_largest_move_Å": 2.8}], "film's_bonds_changed_at_the_end": {"broken": {"Zn–O": 6}, "made": {"Zn–O": 8}}, "lasting_change_in_the_film_eV": 1.21}}, "cell 2": {"search": "6 paths that a learned potential proposed, 189 pulls and 12 bands met 94 sites and 21 converged saddles, in 7,744 force calls, of which the last 3,816 gained little or nothing.", "barrier_eV": {"r²SCAN": 1.51, "r²SCAN+rVV10": 1.54, "PBEsol": 1.52, "HSE06": 1.5, "DD-PBE0": 1.5}, "r²SCAN": {"lowest_site": {"film's_bonds_changed": {"broken": {"Zn–O": 5}, "made": {"Zn–O": 5}}, "neighbours_Å": "O 1.93, O 2.02, O 2.05, O 2.13, O 2.36", "guest's_Bader_charge_e": 1.34, "cell's_moment_μB": 0, "film's_strain_energy_eV": 3.27, "atoms_within_3.6_Å_of_the_guest_xyz": "O -0.54 -1.81 -0.40; O 1.45 1.19 0.76; O -1.69 1.11 0.33; O -0.04 1.19 -1.77; O 0.54 -1.17 1.97; Zn -1.37 1.64 2.22; Sn -1.48 2.52 -1.05; Sn -0.03 -2.88 1.20; Sn 1.98 0.11 2.53; Zn -2.99 -0.29 -1.14; Zn 1.85 1.11 -2.40; Zn 1.21 3.06 0.19; O 0.08 0.91 3.33; O 3.20 0.00 -1.55; O -1.97 -1.12 -2.77; Zn -1.16 -2.78 -1.94"}, "highest_top": {"distance_from_the_lowest_site_Å": 7.8, "film's_bonds_changed_since_then": {"broken": {"Zn–O": 10, "Sn–O": 1}, "made": {"Zn–O": 9}}, "neighbours_Å": "O 1.98, O 2.06, O 2.08, O 2.20, O 2.25, Zn 2.54", "guest's_Bader_charge_e": 1.29, "cell's_moment_μB": 0, "film's_strain_energy_eV": 3.42, "atoms_within_3.6_Å_of_the_guest_xyz": "O 1.13 -1.61 -0.22; O 0.66 1.00 1.68; O -1.14 0.13 -1.74; O -1.98 0.42 0.85; O 1.47 1.26 -1.15; Zn -1.43 -1.19 1.72; Zn -0.78 2.17 1.27; Zn 2.62 -0.27 -0.47; O -1.49 -2.53 -0.60; O -1.33 2.65 -0.53; Sn 0.36 1.02 -2.86; Sn -2.76 1.29 -0.99; Zn 2.22 2.17 1.40; Sn 0.28 -3.12 -1.43; Zn 1.47 -2.78 1.44; O -0.41 -2.69 2.20"}, "hops": [{"top_eV": 0.66, "neighbours_at_the_top_Å": "O 2.02, O 2.03, O 2.05, O 2.25", "next_site_eV": 0.07, "neighbours_there_Å": "O 1.90, O 2.06, O 2.09, O 2.10, O 2.26", "guest_moves_Å": 2.2, "film's_largest_move_Å": 1.8}, {"top_eV": 1.47, "neighbours_at_the_top_Å": "O 1.88, O 1.97, O 2.01, O 2.12", "next_site_eV": 0.23, "neighbours_there_Å": "O 1.92, O 2.01, O 2.05, O 2.12, O 2.47", "guest_moves_Å": 5.3, "film's_largest_move_Å": 2.9, "lesser_sites_passed": 4}, {"top_eV": 1.51, "neighbours_at_the_top_Å": "O 1.98, O 2.06, O 2.08, O 2.20, O 2.25, Zn 2.54", "next_site_eV": 0.84, "neighbours_there_Å": "O 1.98, O 2.03, O 2.03, O 2.25, O 2.29", "guest_moves_Å": 1.5, "film's_largest_move_Å": 3.4}, {"top_eV": 1.48, "neighbours_at_the_top_Å": "O 1.98, O 2.00, O 2.09, O 2.26, O 2.33, O 2.41", "next_site_eV": 0.58, "neighbours_there_Å": "O 1.91, O 1.96, O 2.00, O 2.10", "guest_moves_Å": 2.1, "film's_largest_move_Å": 1.9, "lesser_sites_passed": 1}, {"top_eV": 1.51, "neighbours_at_the_top_Å": "O 1.86, O 1.87, O 2.05, O 2.42", "next_site_eV": 0.23, "neighbours_there_Å": "O 1.94, O 1.99, O 2.04, O 2.08", "guest_moves_Å": 3.9, "film's_largest_move_Å": 2.4, "lesser_sites_passed": 2}, {"top_eV": 1.43, "neighbours_at_the_top_Å": "O 1.90, O 1.97, O 2.05, O 2.44", "next_site_eV": 0.64, "neighbours_there_Å": "O 1.92, O 1.96, O 1.99, O 2.15", "guest_moves_Å": 3.0, "film's_largest_move_Å": 2.3, "lesser_sites_passed": 1}], "film's_bonds_changed_at_the_end": {"broken": {"Zn–O": 6, "Sn–O": 3}, "made": {"Sn–O": 1, "Zn–O": 6}}, "lasting_change_in_the_film_eV": -0.2}}}, "doubts": ["Some of these results are doubtful; see the notes after them."], "notes_on_the_results": {"doubts": ["In cell 1 the guest leaves the film damaged, so a lower way probably exists, which may be a collective one.", "The search in cell 1 was still finding lower chains or sites near its end."]}, "run_times": ["further relaxations at one charge, in r²SCAN at the searches' cutoff, in our DFT code, 2 runs (106 atoms): 55 to 60 s each on one H100.", "a stretch of the search for hops, in r²SCAN at the searches' cutoff, in our DFT code, 3 runs (106 atoms): 328 to 1,764 s each on one H100.", "bands that could complete a lower chain, in r²SCAN at the searches' cutoff, in our DFT code (106 atoms): 25 s on one H100.", "single points in r²SCAN, with the search for lower states, in our DFT code, 8 runs (105 to 106 atoms): 62 to 486 s each on 8 vCPUs (AMD EPYC 9755).", "single points in r²SCAN, then r²SCAN+rVV10, then PBEsol, with the search for lower states, in our DFT code, 6 runs (106 atoms): 156 to 231 s each on 8 vCPUs (AMD EPYC 9755).", "single points in HSE06, then DD-PBE0, with the search for lower states, in our DFT code, 6 runs (106 atoms): 26 to 42 s each on one H100.", "relaxations of the film with the guest taken out, in r²SCAN at the searches' cutoff, in our DFT code, 2 runs (105 atoms): 297 to 702 s each on 4 vCPUs (AMD EPYC 9755).", "searches for saddles and their ends with a learned potential, and not DFT, 2 runs (106 atoms): 226 to 434 s each on one shared H100.", "saddles from proposed paths, in r²SCAN at the searches' cutoff, in our DFT code (106 atoms): 110 s on one H100."]}